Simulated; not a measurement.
{"formula": "Sr2Rh4Bi3Sb", "space_group": "P-4m2", "property": "magnetic moments under pressure", "method": {"name": "r²SCAN, from cells of slightly less and more volume with the shape and atoms relaxed, at 0 K", "program": "dft", "known_error": "In our tests of r²SCAN on three strongly magnetic metals, the net moment's fall with pressure was within 12% of the measured one in two of them, but three times too small in YFe₂, and in 29 crystals whose d ln m/d ln V was 1 or more, another meta-GGA found no magnetic order in half, and typically differed by a factor of two in the rest."}, "notes": ["The values leave out spin–orbit coupling.", "The remaining notes are on the crystal's structure and ground state.", "The magnetic orders were compared without spin–orbit coupling, which is strong on Rh, and can change which is lowest."], "caution": "Some of these results are doubtful; see the notes after them.", "values": {"log_moment_slope_with_log_volume": 1.92, "hydrostatic_bulk_modulus_GPa": 89.3}, "structure": {"cell": {"a": 4.692, "c": 10.743}, "sites": [["Sr", "2g", 0, 0.5, 0.2491], ["Rh", "1a", 0, 0, 0], ["Rh", "1b", 0.5, 0.5, 0], ["Rh", "2g", 0, 0.5, 0.6197], ["Bi", "1c", 0.5, 0.5, 0.5], ["Bi", "2g", 0, 0.5, 0.8711], ["Sb", "1d", 0, 0, 0.5]], "relaxed_in": "r²SCAN", "starting_structure": "a calculated one from the Alexandria database"}, "ground_state": {"method": "r²SCAN", "program": "dft", "energy_above_hull_meV_per_atom": 34, "magnetic_order": "antiferromagnetic", "kind_of_order_is_decided_in_this_method": false}, "notes_on_the_results": {"notes": ["With 2% less and more volume (steps of 0.02 in ln V), and the shape and atoms relaxed, in the same magnetic order, the pressure changes by +1.88 and −1.69 GPa, which is a bulk modulus of 89.3 GPa. Each 1% of volume changes a by 0.38% and c by 0.24%.", "The integral of the spin density's size, which is 0.09 μB per atom, changes by −3.61% when squeezed and by +4.08% when stretched, so d ln m/d ln V is 1.92.", "Its elastic constants didn't settle whether the structure is mechanically stable, and these results are for it with its symmetry kept.", "The remaining notes are on the crystal's structure and ground state.", "The magnetic order is undecided, since the lowest states are too close to rank with confidence. DFT often gives a metal weak moments that the real one lacks, so this one's may not be real."]}, "run_times": {"this_property": ["r²SCAN relaxation in a fixed cell, 5 runs (20 atoms, 256 k-points, spin-polarised): from 94 s to 3.4 min (both of those: 3 steps) on 16 vCPUs, summing to 15 min."]}}